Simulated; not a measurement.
{"formula": "Tl4SnSe3", "space_group": "I4/mcm", "property": "band gap", "method": {"name": "HSE06, without phonons or spin–orbit coupling, but for the values that name the coupling", "program": "dft", "known_error": "In our tests HSE06 closed several narrow gaps, of up to 0.3 eV, and an optical one of 0.75 eV. A zero can also be false where the real crystal has a lower symmetry."}, "notes": ["The calculation keeps the crystal's symmetry, so it could miss a gap that needs orbitals or charges to order, or atoms to pair.", "The change that spin–orbit coupling makes to the gap is from HSE06 made self-consistent with it.", "A gap that the coupling opens usually lies between inverted bands.", "The remaining notes are on the crystal's structure and ground state.", "A real form can lie above another if it is made at high pressure or temperature. DFT can also misrank two forms, as r²SCAN puts rutile above anatase, and hcp Co above bcc.", "The ground state's two gaps alone don't show whether spin–orbit coupling has inverted the bands."], "caution": "The crystal's structure or ground state is in some doubt; see the notes after the results.", "structure": {"cell": {"a": 8.425, "c": 12.521}, "sites": [["Tl", "16l", 0.1481, 0.6481, 0.1573], ["Sn", "4c", 0, 0, 0], ["Se", "4a", 0, 0, 0.25], ["Se", "8h", 0.3339, 0.8339, 0]], "relaxed_in": "r²SCAN+rVV10", "starting_structure": "a calculated one from the Materials Project"}, "values": {"band_gap_eV": 0.0, "band_gap_with_spin_orbit_eV": 0.1}, "ground_state": {"method": "r²SCAN+rVV10", "program": "dft", "energy_above_hull_meV_per_atom": 35, "band_gap_eV": 0.0, "band_gap_with_spin_orbit_eV": 0.07, "magnetic_order": "none"}, "notes_on_the_results": {"notes": ["The bands touch, cross or nearly do, so any gap is under 0.05 eV.", "The band edges aren't followed once the gap has closed, so how far the bands overlap or have crossed is unknown.", "The remaining notes are on the crystal's structure and ground state.", "The crystal lies 35 meV per atom above another structure of this formula, one from the Materials Project in space group P2_1.", "The ground state's bands, in r²SCAN+rVV10, touch or overlap only slightly, and that functional can close a real gap."]}, "run_times": {"this_property": ["HSE06 single point with band energies (16 atoms, 75 k-points, bands at 6 k-points): 9.8 min on 16 vCPUs (Intel Xeon).", "HSE06+SOC single point with band energies, 3 runs (16 atoms, 75 k-points): from 28 min (bands at 4 k-points) to 38 min (bands at 11 k-points) on 8 vCPUs (AMD EPYC), summing to 1.7 h.", "Together these used 16 vCPU-hours."]}}